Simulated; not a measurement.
{"formula": "La2MnSnO6", "space_group": "R-3", "property": "effective masses", "method": {"name": "r²SCAN+U without spin–orbit coupling or phonons, as the bare bands' conductivity masses, averaged over each edge's carriers at 300 K", "program": "The DFT code and BoltzTraP2 26.3.1", "known_error": "We have no test on magnets, whose masses depend strongly on the functional and the U."}, "notes": ["A carrier's mass is the harmonic mean over directions.", "The distance to the next band is the least at one k-point, among the states within 0.1 eV of the edge.", "The masses are averaged over magnetic domains.", "The moments are held in their order, which a real crystal may have lost at 300 K. Another order, even of nearly the same energy, can halve or double a heavy mass.", "These masses can depend strongly on the U, and with the same U two codes differed by a quarter in one of our tests. Real carriers in such a crystal may hop as small polarons, which are left out.", "The remaining notes are on the crystal's structure and ground state.", "In our tests on oxides of divalent Mn or Ni, the gap in r²SCAN with a U was mostly too narrow, by up to 1.8 eV.", "r²SCAN+U can choose the wrong magnetic order, or give one to a crystal that really has none."], "values": {"electron_mass_mₑ": 0.7, "electron_masses_by_direction_mₑ": {"in the ab plane": 0.85, "along c": 0.52}, "electron_density_of_states_mass_mₑ": 0.69, "effective_density_of_conduction_states_at_300_K_per_cm3": 1.4e+19, "distance_to_the_next_conduction_band_of_its_spin_eV": 0.18, "hole_mass_mₑ": 1.5, "hole_masses_by_direction_mₑ": {"in the ab plane": 1.5, "along c": 1.4}, "hole_density_of_states_mass_mₑ": 2.9, "effective_density_of_valence_states_at_300_K_per_cm3": 1.2e+20, "distance_to_the_next_valence_band_of_its_spin_eV": 0.32}, "structure": {"cell": {"a": 5.813, "c": 13.836}, "sites": [["La", "6c", 0, 0, 0.2534], ["Mn", "3a", 0, 0, 0], ["Sn", "3b", 0, 0, 0.5], ["O", "18f", 0.0141, 0.4136, 0.2507]], "relaxed_in": "r²SCAN+U (U = 1.7 eV on Mn)", "starting_structure": "a calculated one from the Alexandria database"}, "ground_state": {"method": "r²SCAN+U", "program": "dft", "energy_above_hull_meV_per_atom": 20, "magnetic_order": "antiferromagnetic"}, "notes_on_the_results": {"notes": ["The magnetic cell is twice as large as the crystal's primitive cell. That folds the bands, so the next band can be the same one, brought from another wavevector."]}, "run_times": {"this_property": ["r²SCAN+U single point with band energies, 5 runs (20 atoms, 162 k-points, spin-polarised): from 45 s (bands at 98 k-points) to 1.8 min (bands at 292 k-points) on 16 vCPUs (AMD EPYC), summing to 7.0 min.", "BoltzTraP2, band interpolation and Boltzmann transport (20 atoms, 8 bands, 624 irreducible k-points): 8 s on 4 vCPUs (Intel Xeon).", "Together these used 1.9 vCPU-hours."]}}